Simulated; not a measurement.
{"formula": "SrPt3", "space_group": "R-3m", "property": "Bader charges", "method": {"name": "r²SCAN, with Bader's analysis of the density", "program": "our DFT code", "known_error": "In our tests on over 100 crystals, our DFT code's and VASP's mean charges of an element differed by 0.01 e in the median, and by about 0.3 e at most, in perchlorates, where our DFT code's match a calculation with all the electrons."}, "notes": ["Sites are numbered by element in the order of the structure's list, and are given only where an element's atoms differ by 0.05 e or more.", "A Bader charge is not an oxidation state: in a salt it's usually smaller, and in an alloy it also counts how the atoms share the space.", "Our own script averages the atoms' charges, and gives any maximum of the density on a bond between two like atoms of a non-metal or metalloid to those atoms.", "Electrons between the atoms, as in an electride, count as an atom's unless the density has a maximum there.", "The values leave out spin–orbit coupling."], "structure": {"cell": {"a": 5.483, "c": 26.647}, "sites": [["Sr", "3a", 0, 0, 0], ["Sr", "6c", 0, 0, 0.1409], ["Pt", "3b", 0, 0, 0.5], ["Pt", "6c", 0, 0, 0.3319], ["Pt", "18h", 0.1659, 0.8341, 0.2506]], "relaxed_in": "r²SCAN", "starting_structure": "a calculated one from the Open Quantum Materials Database"}, "values": {"mean_charges_e": {"Sr": 1.41, "Pt": -0.47}, "charges_of_unlike_sites_e": {"Sr1": 1.46, "Sr2": 1.39, "Pt1": -0.61, "Pt2": -0.34, "Pt3": -0.49}, "mean_basin_volumes_Å3": {"Sr": 16.7, "Pt": 20.1}}, "ground_state": {"method": "r²SCAN", "program": "our DFT code", "energy_above_hull_meV_per_atom": 0, "magnetic_order": "none"}, "run_times": {"this_property": ["Our DFT code, r²SCAN single point with Bader charges (12 atoms, 500 k-points): 36 s on 4 vCPUs (AMD EPYC)."]}}